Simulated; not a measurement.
{"formula": "CoRu5Al6", "space_group": "Immm", "property": "Bader charges", "method": {"name": "r²SCAN, with Bader's analysis of the density", "program": "our DFT code", "known_error": "In our tests on over 100 crystals, our DFT code's and VASP's mean charges of an element differed by 0.01 e in the median, and by about 0.3 e at most, in perchlorates, where our DFT code's match a calculation with all the electrons."}, "notes": ["Sites are numbered by element in the order of the structure's list, and are given only where an element's atoms differ by 0.05 e or more.", "A Bader charge is not an oxidation state: in a salt it's usually smaller, and in an alloy it also counts how the atoms share the space.", "Our own script averages the atoms' charges, and gives any maximum of the density on a bond between two like atoms of a non-metal or metalloid to those atoms.", "Electrons between the atoms, as in an electride, count as an atom's unless the density has a maximum there.", "The remaining notes are on the crystal's structure and ground state.", "r²SCAN puts the magnetic metals Cr, Fe and Co too low in energy beside many of their compounds, so one that has been made can seem unstable, most of all where that element is among its competing phases."], "caution": "The crystal's structure or ground state is in some doubt; see the notes after the results.", "values": {"mean_charges_e": {"Co": -1.12, "Ru": -2.23, "Al": 2.05}, "charges_of_unlike_sites_e": {"Ru1": -2.24, "Ru2": -2.12, "Ru3": -2.34}, "mean_basin_volumes_Å3": {"Co": 15.9, "Ru": 22.0, "Al": 5.0}}, "structure": {"cell": {"a": 4.185, "b": 5.95, "c": 12.546}, "sites": [["Co", "2a", 0, 0, 0], ["Ru", "2d", 0.5, 0, 0.5], ["Ru", "4i", 0, 0, 0.334], ["Ru", "4j", 0.5, 0, 0.1639], ["Al", "4h", 0, 0.2524, 0.5], ["Al", "8l", 0, 0.2484, 0.1663]], "relaxed_in": "r²SCAN", "starting_structure": "a calculated one from the Alexandria database"}, "ground_state": {"method": "r²SCAN", "program": "our DFT code", "energy_above_hull_meV_per_atom": 9, "magnetic_order": "antiferromagnetic"}, "notes_on_the_results": {"notes": ["The remaining notes are on the crystal's structure and ground state.", "Only some starts reach its moments, and DFT often gives such a metal moments that the real one lacks, so this one's may not be real."]}, "run_times": {"this_property": ["Our DFT code, r²SCAN single point with Bader charges (24 atoms, 288 k-points, spin-polarised): 86 s on 16 vCPUs (AMD EPYC)."]}}